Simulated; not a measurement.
{"film": "amorphous In–Ga–Zn oxide (In:Ga:Zn = 1:1:2)", "defect": "one added H", "method": "Plane-wave PAW DFT in VASP 6.6.1, with the potentials In_d, Ga_d_GW, Zn, O and H, at 450 eV, in a periodic amorphous cell of about 72 metal atoms, made self-consistent at the one k-point (¼, ¼, ¼). Each run begins with a rough one in PBEsol, which in a charged cell gives a BRMIX warning, as it starts from neutral atoms. Every run is a single point at a structure that r²SCAN relaxed in our DFT code, in a cell that a learned potential had quenched. A defect's structure is a minimum from a search about one site. It needn't be the lowest there, nor its charge the stable one. The cell has one defect for about 100 O, and a uniform background cancels any charge. Its O are matched to the perfect film's by the least movement, which also names any vacant site, and a distance from the defect is from the nearest of that site and its H. r²SCAN and LAK are meta-GGAs, and HSE06 is a screened hybrid. A shift is a core electron's binding energy, as XPS sees it, less its element's mean in the perfect cell. An initial-state shift has no hole, and is that of the depth of r²SCAN's 1s level, for the metals too. A shift with the hole comes from the cost in total energy of taking an electron from one atom's O 1s, In 3d, Ga 2p or Zn 2p shell and out of the cell, while the valence electrons relax, without spin, and the atoms and the other core electrons are held. That cost less the 1s level's depth is set against its mean over eight O, or two atoms of that metal, drawn at random from the perfect cell, and the difference is added to the initial-state shift. A defect's cell is aligned with the perfect one on the levels of the half of the atoms that lie furthest from the defect. The atoms described are any hydroxyl's O, the nearest metal to any H on metal and, where electrons are trapped, the nearby metal or pair of metals whose spheres gain most s electrons in r²SCAN. Beside an H, those must also match the metals that hold the electrons in our DFT code. If that leaves no O or no metal, the most changed one is added, which is that within 4 Å whose 1s level the defect moves most, up or down. In, Ga and Zn count as bonded to O within 2.65, 2.35 and 2.5 Å, and to H within 2.45, 2.2 and 2.25, and H to O within 1.3.", "film's_making": "The film is modelled by 8 cubic, periodic and stoichiometric cells of 162 atoms, with no surface and no hydrogen of their own. A learned potential cooled each from a melt, at 30 K/ps from 1,900 to 700 K, at no pressure. Most compositions were cooled more slowly, but those like this one then tend to crystallise. r²SCAN relaxed the cells to zero pressure, though a cube keeps a shear stress of about 1 GPa, and aged them: it put a vacancy (neutral, and +2) or a proton at each O, or a hydride beside each metal atom, relaxed, undid that and relaxed again, and kept any form that was over 0.04 eV lower with no O–O or metal–metal bond. A wider search can still find lower ones. A sputtered or ALD film isn't made so, and its structure may differ.", "known_errors": "An initial-state shift can have the wrong sign beside a defect: in our first 450 or so defects, r²SCAN's hole added 0.4 to 1.0 eV at a hydroxyl, and took 0.3 to 1.0 eV from a metal with trapped electrons, 0.2 ± 0.1 from a hydride's metal and 0.1 ± 0.2 from an O beside a vacancy. Beside a charged defect that was alone, with no free carriers, the shifts would be roughly 0.2 eV higher for each positive charge and lower for each negative one, which can be 100% of them, and that isn't added. The few drawn atoms leave the zero of the shifts with a hole unsure by about 0.04 eV, or 8% of a shift of 0.5 eV. In five defects' cells, a cutoff of 600 eV or four k-points moved r²SCAN's shifts by at most 0.01 eV, or 2% of their mean size. Between gases, such shifts were within about 5% of those of PySCF with all electrons, though each metal had only two or three gases. No larger cell was tried, and no second code has repeated a film.", "lab_check": "Against hydroxyls' measured O 1s shifts in eight crystalline hydroxides and oxyhydroxides, r²SCAN's were 14% (0.16 eV) off on average, mostly too small, which passes our bar of 25%. LAK's and HSE06's were 12% off. In amorphous InGaZnO₄, ZnGa₂O₄ and ZnAl₂O₄, seven separations of O 1s from a metal's line, less the same in that metal's own oxide, were 92% (0.23 eV) off in r²SCAN, which misses that bar, though the sources themselves scatter by 0.1 to 0.3 eV. The shifts of metal–metal bonds in GaSe and InSe had the right sign and were 33% too small, but are too few for a test. No shift at a vacancy or a hydride was checked.", "series": "XPS shifts: added H atoms in amorphous In–Ga–Zn oxide (In:Ga:Zn = 1:1:2)", "cell": {"name": "cell 8, site 121", "atoms_with_no_defect": "In18 Ga18 Zn36 O90", "side_Å": 12.73, "film's_density_g/cm³": 5.67}, "charge": "−1", "hydrogen_is": "a hydroxyl", "atoms_within_4_Å_of_the_defect_or_described_below,_by_their_numbers_in_this_cell,_xyz_in_Å": "H 162: 0.00 0.00 0.00; O 141: 0.11 0.73 0.70; O 121: -0.23 -1.29 -0.86; Zn 37: -1.97 0.67 0.80; In 16: 1.90 -0.07 1.45; Zn 53: -0.64 -0.14 -2.32; O 137: -2.05 0.99 -1.23; O 98: -1.76 -1.19 1.54; Zn 49: 1.54 -1.92 -0.99; O 83: 0.61 1.35 -2.49; Zn 38: 1.07 2.73 0.56; O 156: 2.55 1.57 0.02; In 2: -1.99 -2.29 -0.31; O 77: 3.04 -1.13 0.02; O 159: 1.22 -1.80 2.43; Zn 54: -0.54 -2.47 2.39; O 146: 2.14 -0.94 -2.66; In 9: 2.69 1.01 -2.09; O 97: -1.98 2.30 2.06; O 103: -0.50 3.63 -0.33; In 11: -0.95 2.80 -2.25; In 1: -0.02 2.63 3.07", "about_this_form": ["A wider search in r²SCAN has since found a lower form at this site and charge.", "In r²SCAN this form's highest filled level lies over the conduction edge or within 0.3 eV of it, so in a larger cell the band may take its electrons.", "Its H is bonded as at charge +1, and metals nearby trap the two further electrons. Except in Ga-rich films with no In, such forms nearly always lie over their site's form at +1 in HSE06, even with the Fermi level at the conduction edge."], "atoms": [{"line": "O 1s of atom 141", "is": "a hydroxyl's O", "neighbours_(and_how_many_O_each_metal_has)": "Zn at 2.08 Å (5 O), In at 2.10 Å (5 O), Zn at 2.22 Å (4 O); H at 1.016 Å", "from_the_defect_Å": 1.02, "in_the_perfect_film": "Zn at 1.97 Å (4 O), Zn at 2.03 Å (4 O), In at 2.08 Å (5 O), In at 2.15 Å (5 O)", "moved_from_there_Å": 1.01, "initial-state_shift_in_r²SCAN_eV": -0.2, "of_which_the_change_from_the_perfect_film_eV": -0.2, "shift_with_the_hole_eV": {"r²SCAN": 0.17, "LAK": 0.24, "HSE06": 0.1}}, {"line": "In 3d of atom 1", "is": "a metal with a share of the trapped electrons", "neighbours": "O at 2.09, 2.23, 2.23 and 2.42 Å; nearest metal Zn at 2.74 Å", "from_the_defect_Å": 4.04, "in_the_perfect_film": "O at 2.04, 2.12, 2.15, 2.16 and 2.25 Å; nearest metal Zn at 3.03 Å", "moved_from_there_Å": 0.25, "s_electrons_gained_in_r²SCAN": 0.17, "initial-state_shift_in_r²SCAN_eV": 0.13, "of_which_the_change_from_the_perfect_film_eV": -0.08, "shift_with_the_hole_eV": {"r²SCAN": -0.66, "LAK": -0.7, "HSE06": -0.82}}], "other_atoms_within_4_Å": {"columns": "the atom (and its neighbours), its distance from the defect in Å, its initial-state shift in r²SCAN, and the change in that from the perfect film, in eV", "rows": ["O 121 (InZn2) 1.56 -0.64 -0.09", "Zn 37 (5 O, was 4 O) 2.23 -0.37 -0.35", "In 16 (5 O) 2.39 0.00 0.09", "Zn 53 (4 O) 2.41 -0.28 -0.01", "O 137 (InGaZn2) 2.59 -0.10 -0.17", "O 98 (In2Zn2) 2.62 -0.83 -0.18", "Zn 49 (4 O) 2.66 -0.24 0.05", "O 83 (In3Zn) 2.90 -0.28 -0.03", "Zn 38 (4 O) 2.99 0.30 0.10", "O 156 (In2Zn2) 3.00 -0.08 -0.04", "In 2 (6 O) 3.05 -0.44 -0.13", "O 77 (InGaZn) 3.24 -0.42 0.10", "O 159 (InZn2) 3.26 -0.48 0.01", "Zn 54 (4 O) 3.48 -0.17 -0.01", "O 146 (InGaZn) 3.54 -0.27 -0.12", "In 9 (5 O) 3.56 0.00 0.05", "O 97 (In2Zn2) 3.67 -0.17 -0.20", "O 103 (In2Zn2) 3.68 0.10 -0.21", "In 11 (6 O) 3.71 -0.56 -0.14"]}, "initial-state_shifts_in_r²SCAN_of_the_cell's_89_O_other_than_a_hydroxyl's": {"mean_change_from_the_perfect_film_of_the_10_within_4_Å_eV": -0.09, "greatest_eV": {"here": 0.81, "at_the_same_sites_in_the_perfect_film": 0.78}, "number_over_+0.8_eV": {"here": 1, "at_the_same_sites_in_the_perfect_film": 0}}, "rough_addition_to_the_shifts_beside_the_defect_if_it_were_alone,_with_no_background_or_free_carriers,_as_a_point_charge_in_the_film's_calculated_static_permittivity_eV": -0.23, "mean_seconds_for_one_hole_on_16_vCPUs,_with_the_last_two_starting_from_r²SCAN's_orbitals": {"the start in PBEsol": 176, "r²SCAN": 298, "LAK": 384, "HSE06": 1724}, "run_times": ["r²SCAN ground state, with core levels and field gradients, in VASP, 2 runs (162 to 163 atoms): 422 to 724 s each on 16 vCPUs (AMD EPYC).", "single points with a core hole in r²SCAN, then LAK, then HSE06, in VASP, 2 runs (163 atoms): 2,363 to 2,802 s each on 16 vCPUs (Intel Xeon).", "LAK ground state, with core levels and field gradients, in VASP (163 atoms): 697 s on 16 vCPUs (AMD EPYC).", "HSE06 ground state, with core levels and field gradients, in VASP (163 atoms): 2,389 s on 16 vCPUs (AMD EPYC)."]}